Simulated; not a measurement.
{"formula": "BaHgSe2", "space_group": "Pmc2_1", "property": "the gap's shift by zero-point motion and by warming, and its slope", "method": {"name": "the gap with temperature, starting from the crystal as relaxed in r²SCAN+rVV10", "program": "VASP 6.6.1; our DFT code; the learned potential PET-OMAD; the learned potential PET-MAD", "settings": {"functional": "r2SCAN"}, "run_in": "r²SCAN", "by_quantity": ["band gap: r²SCAN+rVV10's gap plus its shift to 300 K, by r²SCAN's harmonic phonons, and in part a learned potential's expansion of a structure that it relaxed and DFT didn't", "slope of the gap with temperature, zero-point shift of the gap: r²SCAN's harmonic phonons, and in part a learned potential's expansion of a structure that it relaxed and DFT didn't"], "in_general": "Second-order perturbation theory (Allen, Heine and Cardona, non-adiabatic) shifts the ground state's band edges by PBEsol's or r²SCAN's harmonic phonons, corrected for long polar waves. Thermal expansion comes from a learned potential, which relaxes the crystal itself, and its effect from the ground state's method. Anharmonicity, spin–orbit coupling and excitons are omitted. PBE's zero-point shifts mostly lie within 25% of measured ones (Miglio and others, 2020), and slopes are usually too gentle. A run that names no functional takes r²SCAN where the tool allows that for the crystal, and otherwise PBEsol. In our tests on 15 crystals, r²SCAN's zero-point shifts were 40% over measured ones at the median. PBEsol's shifts are ABINIT's or Quantum ESPRESSO 7.5's, with our own pseudopotentials. r²SCAN's are VASP's, from displaced supercells. Our scripts join the sums and work out α, the expansion, supercells' force constants and, outside ABINIT, the longest waves."}, "values": {"zero-point_shift_of_the_gap_with_r²SCAN's_phonons_in_meV": -93, "shift_of_the_gap_at_300_K_from_the_static_crystal's_with_r²SCAN's_phonons_in_meV": -222, "change_of_the_gap_with_temperature_near_300_K_with_r²SCAN's_phonons_in_meV/K": -0.612, "change_of_the_gap_with_temperature_near_300_K_at_a_fixed_lattice_with_r²SCAN's_phonons_in_meV/K": -0.743, "zero-point_shift_of_the_gap_at_a_fixed_lattice_with_r²SCAN's_phonons_in_meV": -97, "shift_of_the_gap_at_300_K_at_a_fixed_lattice_with_r²SCAN's_phonons_in_meV": -278, "band_gap_at_300_K_with_r²SCAN's_phonons_in_eV": 0.94, "Fröhlich_coupling_α_of_the_more_strongly_coupled_carrier_with_r²SCAN's_phonons": 2.3}, "structure": {"cell": {"a": 4.374, "b": 14.906, "c": 7.608}, "sites": [["Ba", "2a", 0, 0.1012, 0], ["Ba", "2a", 0, 0.3916, 0.3201], ["Hg", "2b", 0.5, 0.1433, 0.5066], ["Hg", "2b", 0.5, 0.3515, 0.8395], ["Se", "2a", 0, 0.2263, 0.621], ["Se", "2b", 0.5, 0.0164, 0.2755], ["Se", "2b", 0.5, 0.2603, 0.1116], ["Se", "2b", 0.5, 0.4701, 0.6113]], "relaxed_in": "r²SCAN+rVV10", "starting_structure": "a measured one from the Crystallography Open Database"}, "notes_on_the_results": {"notes": ["The gap with temperature, by the non-adiabatic theory of Allen, Heine and Cardona in VASP, with r²SCAN's electrons and harmonic phonons in the ground state's own cell. Between the ground state's band edges this calculation has a gap of 1.16 eV.", "At a fixed lattice, zero-point motion moves the valence edge (at a point near k = (0.05, 0, 0)) by +57 meV and the conduction edge (at the zone-boundary point k = (0, 0.5, 0)) by −40, and so the gap by −97. At 300 K these are +158, −120 and −278 meV.", "For comparison, the long-range field of polar phonons alone would bind a hole by 40 meV (α = 2.3, with ⟨√m⟩² = 1.2 electron masses), and an electron by 22 meV (α = 1.3, with ⟨√m⟩² = 0.39 electron masses). That is Fröhlich's αħω, with ε∞ = 7.0, ε₀ = 14.5 and a mean polar phonon of 17 meV. The Born charges and ε∞ are by perturbation theory in our DFT code, with r²SCAN.", "The phonons' mean energy is 12 meV. The atoms' root mean square displacements along one axis at 0 and 300 K are, in pm: Se 4.7 and 12.2; Ba 4.2 and 11.7; Hg 4.4 and 15.6.", "The thermal expansion is by the quasi-harmonic approximation to first order, in the learned potential PET-OMAD, on a structure that the potential relaxed and DFT didn't. Put on the ground state's own cell, it changes the volume by +0.38% at 0 K and +1.89% at 300 K, by which temperature it has changed a by +0.05%, b by +0.70% and c by +1.13%. In r²SCAN+rVV10 that moves the gap by +4 and +56 meV, with a slope of +0.131 meV/K near 300 K. A second learned potential, PET-MAD, gives its own expansion, likewise of a structure that it relaxed, by which the gap in r²SCAN+rVV10 moves by +1 and +15 meV, with a slope of +0.045 meV/K. Such potentials' expansions are typically 10 to 20% off measurement, and they often err on which axis expands more.", "In all, the gap lies −93 meV from the static crystal's at 0 K, and −222 meV at 300 K. Near 300 K it changes by −0.612 meV/K: −0.743 by vibrations and +0.131 by expansion. With r²SCAN+rVV10's static gap of 1.16 eV, that leaves 0.94 eV at 300 K.", "The phonons were calculated in one supercell, of 64 atoms and with one wave vector for its electrons, and interpolated to a mesh of 18×6×10, with a correction for longer polar waves. Halving that mesh moves the shifts at 0 and 300 K by 27 and 13 meV, and the slope by 0.06 meV/K. The sum's broadening, of 20 meV, makes the polar phonons' part of the slope a tenth or two too steep. The interpolation has the atoms' dipoles but not their quadrupoles, which overstates the piezoelectric coupling to sound, and can steepen the gap's fall by a few hundredths of a meV/K. The valence edge's shift was taken 0.07 Å⁻¹ from it, at the nearest point that the sums' meshes hold, which makes it less sure. The conduction edge's shift was taken 0.07 Å⁻¹ from it, at the nearest point that the sums' meshes hold, which makes it less sure. Spin–orbit coupling is left out, which with Hg can change an edge and its shift."], "on_the_method": {"caveats": ["A second learned potential, PET-MAD, gives its own expansion, likewise of a structure that it relaxed, by which the gap in r²SCAN+rVV10 moves by +1 and +15 meV, with a slope of +0.045 meV/K. Such potentials' expansions are typically 10 to 20% off measurement, and they often err on which axis expands more."]}}, "run_times": {"this_calculation": ["Our DFT code, r²SCAN single point (16 atoms, 60 k-points): 36 s on 4 vCPUs (AMD EPYC).", "Our DFT code, r²SCAN DFPT permittivity and Born charges with their ground state (16 atoms, 60 k-points, 180-point k-mesh for the density and further k-points of its own for the field's response): 4.8 min on 16 vCPUs (Intel Xeon).", "The learned potential PET-OMAD, relaxation, and quasi-harmonic phonons in supercells (16-atom unit cell): 2.5 min on 4 vCPUs (AMD EPYC).", "Our DFT code, r²SCAN+rVV10 single point, 7 runs (16 atoms, 80 k-points): 14 to 55 s each on 16 vCPUs, summing to 3.0 min.", "Our DFT code, r²SCAN+rVV10 single point with band energies, 7 runs (16 atoms, 24 k-points, bands at 27 k-points): 11 to 49 s each on 16 vCPUs, summing to 3.0 min.", "Our DFT code, r²SCAN+rVV10 single point with band energies (16 atoms, 24 k-points, bands at 1 k-point): 37 s on 4 vCPUs (Intel Xeon).", "The learned potential PET-MAD, relaxation, and quasi-harmonic phonons in supercells (16-atom unit cell): 2.7 min on 4 vCPUs (AMD EPYC)."]}}